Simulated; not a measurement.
{"formula": "Y3CoNi3", "space_group": "C2/m", "property": "magnetic ground state among collinear orders", "method": {"name": "r²SCAN", "program": "dft", "known_error": "On metals of V to Ni other than oxides and halides in our tests, it told rightly whether a magnet has a net moment or is an antiferromagnet in 82 of 96, made strong magnets' net moments 14% too large on average, and gave moments to 13 of 22 that have no magnetic order. Its competing phases and elements may have used any of our builds. Put on one zero, their energies agreed within 0.13 meV per atom in nine of ten, but about one magnetic run in fifty ended in another state."}, "notes": ["The moments are spins alone, and a site's is that within a sphere whose radius is about 0.4 of its atom's shortest bond.", "A label such as Y1 counts that element's sites, in the structure's order.", "r²SCAN puts the magnetic metals Cr, Fe and Co too low in energy beside many of their compounds, so one that has been made can seem unstable, most of all where that element is among its competing phases.", "Plain r²SCAN's moments in the antiferromagnetic metals that we tested were about right where the measured ones are large, but 1 to 2 μB too high where those are about 2 μB or less. Plain r²SCAN also gives moments, small or large, to many metals that have no magnetic order."], "caution": "Some of these results are doubtful; see the notes after them.", "values": {"magnetic_order": "antiferromagnetic", "kind_of_order_is_decided_in_this_method": true, "net_moment_μB_per_formula_unit": 0.0, "site_moments_μB": {"Y1": [0.06, -0.06], "Y2": [0.04, -0.04], "Co": [1.5, -1.5], "Ni1": [0.4, -0.4], "Ni2": [0.31, -0.31], "Ni3": [0.08, -0.08]}, "list_of_orders": [{"order": "the ground state's order (spins opposed in none of the Co–Co pairs at 3.92 Å, all at 4.28 Å, none at 4.78 Å and none at 9.90 Å)", "energy_meV_per_magnetic_atom": -15.3}, {"order": "spins opposed in none of the Co–Co pairs at 3.92 Å, all at 4.28 Å, none at 4.78 Å and all at 9.90 Å", "energy_meV_per_magnetic_atom": -8.4}, {"order": "spins opposed in none of the Co–Co pairs at 3.92 Å, none at 4.28 Å, all at 4.78 Å and all at 9.90 Å", "energy_meV_per_magnetic_atom": -7.9}, {"order": "spins opposed in none of the Co–Co pairs at 3.92 Å, none at 4.28 Å, all at 4.78 Å and none at 9.90 Å", "energy_meV_per_magnetic_atom": -2.5}, {"order": "parallel spins", "energy_meV_per_magnetic_atom": 0}, {"order": "spins opposed in all of the Co–Co pairs at 3.92 Å, half at 4.28 Å, all at 4.78 Å and none at 9.90 Å", "energy_meV_per_magnetic_atom": 36}]}, "structure": {"cell": {"a": 10.238, "b": 3.912, "c": 13.973, "beta": 108.22}, "sites": [["Y", "4i", 0.0421, 0, 0.2735], ["Y", "4i", 0.1743, 0, 0.577], ["Y", "4i", 0.3252, 0, 0.9], ["Co", "4i", 0.3912, 0, 0.1276], ["Ni", "4i", 0.0601, 0, 0.9406], ["Ni", "4i", 0.3327, 0, 0.2723], ["Ni", "4i", 0.4665, 0, 0.5752]], "relaxed_in": "r²SCAN", "starting_structure": "a calculated one from the Alexandria database"}, "ground_state": {"method": "r²SCAN", "program": "dft", "energy_above_hull_meV_per_atom": 62}, "notes_on_the_results": {"notes": ["By their coarse meshes of k-points, the list's energies can be several meV off.", "Spins are parallel out to 3.91 Å, and opposed in all of the Co–Co pairs at 4.29 Å and in none at 4.76 Å. The spins form alternating (101) layers, 3.4 Å apart.", "This is the lowest state found from 14 collinear starts. The list's distances and energies, per Co, are from rougher runs with fewer k-points, on the structure relaxed from parallel spins. With the two compared states relaxed and with the full k-points, this state lies 17.2 meV per Co below parallel spins. The list leaves out further states, from +1.1 up."]}}